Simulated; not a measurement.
{"material": "Pm-3m CoAl(110) on P-6m2 ZrTe(10-10)", "family": "joints between two conductors", "design": {"substrate": "ZrTe", "film": "CoAl", "fit": 1}, "method": "One abrupt interface between two stoichiometric slabs in vacuum, at 0 K, with the film strained to the substrate. Indices are on the axes of each space group's standard setting. Each crystal was relaxed beforehand in r²SCAN+rVV10 in VASP. The learned potential PET-MAD ranked its faces and endings, and with D3 chose the arrangement, and but for magnetic metals and some other magnets set the film's thinning and inner displacements and each slab's far face, which DFT holds as they are. r²SCAN+rVV10 in our DFT code (PAW, 480 eV, dipole correction) relaxed up to 6 Å on each side of the interface, and the same atoms of each slab alone, for up to three pairs of endings. The values are those of the pair with the highest work of separation less the cost of its two cuts, which is the potential's less what the bare slabs gain in DFT.", "check_against_measurements": {"summary": "The works were compared with published values for 30 pairs. The 6 pairs of solid elements, whose values rest on estimated surface energies, were 0.27 J/m² off (root mean square), but the 24 of a metal on a carbide, nitride or boride, mostly measured as liquid drops and then raised by 28% (the median by which the solid metals' calculated surface energies exceed their liquids' measured surface tensions), were 1.3 J/m² too high on average, and their differences hardly beat predicting none (1.15 against 1.26 J/m²). The work functions of 41 faces, nearly all of elements, were 0.31 eV off, and 0.11 eV too low on average. Works between other compounds, and the distance, are unchecked. About a fifth of the library was added after this comparison: most of its magnets, ordered alloys and semimetals, every crystal of over 24 atoms, and those with Pr, Nd or a noble gas.", "properties": {"work of separation": {"bar": "missed, with an error in a change of 1.18 J/m², against a bar of 0.45 and 1.44 for predicting no change", "least_change_taken_as_resolved": "1.45 J/m²"}, "contact potential": {"bar": "missed, with an error in a change of 0.41 eV, against a bar of 0.30 and 0.82 for predicting no change", "least_change_taken_as_resolved": "0.45 eV"}}}, "warnings": ["Nothing tests how far the two crystals would react in time, or whether this interface could be grown. Other faces, endings or oxygen contents can give very different values."], "substrate": {"formula": "ZrTe", "space_group": "P-6m2", "lattice_lengths_A": [3.785, 3.785, 3.873], "face": "(10-10)", "cells_in_the_ending": 1, "outer_planes_before_relaxing": "Te, Zr at 1.1 Å", "on_the_relaxed_bare_face": "each element's outermost atom lies at a depth of 0.0 Å for Te and 1.2 Å for Zr", "bare_work_function_eV": 4.59}, "film": {"formula": "CoAl", "space_group": "Pm-3m", "lattice_lengths_A": [2.817, 2.817, 2.817], "face": "(110)", "cells_in_the_ending": 1, "outer_planes_before_relaxing": "CoAl, CoAl at 2.0 Å", "on_the_relaxed_bare_face": "each element's outermost atom lies at a depth of 0.0 Å for Al and 0.2 Å for Co", "note": "The lattice lengths are the unstrained crystal's, and the bare levels the strained film's.", "bare_work_function_eV": 5.0}, "fit": "4 cells of CoAl(110) on 3 of ZrTe(10-10), with [1-10] along [0001], in 44.0 Å² and 72 atoms; the film is strained by +0.8% and −2.8% in the plane and +0.3% along its normal", "values": {"work_of_separation_J_per_m2": 1.39, "shortest_distance_across_A": 2.46, "contact_potential_eV": 0.41}, "standard_errors": {}, "definitions": {"work_of_separation_J_per_m2": "The energy to part the interface into two relaxed slabs, with the film still strained.", "shortest_distance_across_A": "The shortest distance between an atom of the substrate and one of the film.", "contact_potential_eV": "The film's work function less the substrate's, on the bare faces that join."}, "search": ["the learned potential PET-MAD, with D3's dispersion, relaxed 32 placings, and has a work of separation of 1.51 J/m² for this one", "ZrTe ends, before relaxing and in one cell of its face, in Te, Zr at 1.1 Å", "CoAl ends, before relaxing and in one cell of its face, in CoAl, CoAl at 2.0 Å"], "other_endings": [], "bonding": "shortest distance across 2.46 Å (Co–Te, the film's atom first); contacts within 1.17 times their covalent radii and 0.7 Å of both atoms' shortest: Co–Te 9.1 per nm² at 2.46–2.63 Å, Al–Te 2.3 per nm² at 2.92 Å", "structure": {"cell_A": [[0.0, 3.873, 0.0], [-11.356, 0.0, 0.0], [0.0, 0.0, 38.4]], "symbols": "Zr Te Zr Te Zr Te Zr Te Zr Te Zr Te Zr Te Zr Te Zr Te Zr Te Zr Te Zr Te Co Al Co Al Co Al Co Al Co Al Co Al Co Al Co Al Co Al Co Al Co Al Co Al Co Al Co Al Co Al Co Al Co Al Co Al Co Al Co Al Co Al Co Al Co Al Co Al", "substrate_atoms": 24, "positions_from_the_learned_potential_A": [[-5.69, 0.0, 7.67], [-3.8, 1.94, 8.43], [-7.57, 3.87, 10.63], [-5.68, 1.94, 11.75], [-5.68, 3.87, 13.96], [-3.79, 1.93, 15.07], [-7.57, 0.01, 17.25], [-5.67, 1.9, 18.44], [-1.9, 0.0, 7.67], [-0.01, 1.94, 8.43], [-3.79, 3.87, 10.63], [-1.9, 1.94, 11.75], [-1.93, 0.0, 13.92], [-11.36, 1.94, 14.9], [-3.78, 0.0, 17.25], [-1.8, 1.94, 18.3], [-9.48, 0.0, 7.67], [-7.58, 1.94, 8.43], [-0.0, 3.87, 10.63], [-9.47, 1.94, 11.75], [-9.43, 0.0, 13.92], [-7.56, 1.93, 15.07], [-11.35, 0.01, 17.0], [-9.55, 1.94, 18.3], [-7.1, 3.59, 30.56], [-8.52, 1.66, 30.73], [-7.1, 1.65, 28.62], [-8.52, 3.59, 28.66], [-7.1, 3.59, 26.66], [-8.52, 1.65, 26.67], [-7.1, 1.65, 24.67], [-8.52, 3.59, 24.68], [-7.1, 3.58, 22.71], [-8.51, 1.65, 22.67], [-7.06, 1.62, 20.69], [-8.51, 3.59, 20.69], [-9.94, 3.59, 30.56], [-11.36, 1.66, 30.73], [-9.94, 1.65, 28.62], [-0.0, 3.59, 28.66], [-9.94, 3.59, 26.66], [-0.0, 1.65, 26.67], [-9.94, 1.65, 24.68], [-0.0, 3.59, 24.67], [-9.93, 3.59, 22.7], [-0.0, 1.66, 22.69], [-9.91, 1.65, 20.74], [-0.0, 3.59, 20.7], [-1.42, 3.59, 30.56], [-2.84, 1.66, 30.73], [-1.42, 1.65, 28.62], [-2.84, 3.59, 28.66], [-1.42, 3.59, 26.66], [-2.84, 1.65, 26.67], [-1.42, 1.65, 24.68], [-2.84, 3.59, 24.68], [-1.43, 3.59, 22.7], [-2.85, 1.65, 22.68], [-1.45, 1.65, 20.74], [-2.85, 3.59, 20.7], [-4.26, 3.59, 30.56], [-5.68, 1.66, 30.73], [-4.26, 1.65, 28.62], [-5.68, 3.59, 28.66], [-4.26, 3.59, 26.66], [-5.68, 1.65, 26.67], [-4.26, 1.65, 24.67], [-5.68, 3.59, 24.68], [-4.26, 3.58, 22.71], [-5.68, 1.65, 22.69], [-4.3, 1.62, 20.7], [-5.68, 3.58, 20.77]], "relaxed_positions_A": [[-5.69, 0.0, 7.67], [-3.8, 1.94, 8.43], [-7.57, 3.87, 10.63], [-5.68, 1.94, 11.75], [-5.68, 3.86, 13.97], [-3.79, 1.92, 15.05], [-7.56, -0.02, 17.24], [-5.68, 1.87, 18.4], [-1.9, 0.0, 7.67], [-0.01, 1.94, 8.43], [-3.79, 3.87, 10.63], [-1.9, 1.94, 11.75], [-1.92, -0.01, 13.93], [-11.36, 1.93, 14.94], [-3.8, -0.02, 17.24], [-1.85, 1.91, 18.26], [-9.48, 0.0, 7.67], [-7.58, 1.94, 8.43], [-0.0, 3.87, 10.63], [-9.47, 1.94, 11.75], [-9.44, -0.01, 13.93], [-7.57, 1.92, 15.05], [-11.36, -0.01, 17.06], [-9.51, 1.91, 18.26], [-7.1, 3.61, 30.55], [-8.52, 1.67, 30.72], [-7.1, 1.67, 28.61], [-8.52, 3.61, 28.66], [-7.1, 3.61, 26.65], [-8.52, 1.67, 26.66], [-7.1, 1.67, 24.65], [-8.52, 3.61, 24.66], [-7.1, 3.6, 22.67], [-8.51, 1.67, 22.64], [-7.06, 1.66, 20.62], [-8.5, 3.61, 20.66], [-9.94, 3.61, 30.55], [-11.35, 1.67, 30.72], [-9.94, 1.67, 28.61], [0.0, 3.61, 28.66], [-9.94, 3.61, 26.65], [0.0, 1.67, 26.66], [-9.94, 1.67, 24.65], [0.0, 3.61, 24.66], [-9.93, 3.62, 22.66], [0.0, 1.68, 22.64], [-9.91, 1.67, 20.67], [0.0, 3.61, 20.66], [-1.42, 3.61, 30.55], [-2.84, 1.67, 30.72], [-1.42, 1.67, 28.61], [-2.84, 3.61, 28.66], [-1.42, 3.61, 26.65], [-2.84, 1.67, 26.66], [-1.42, 1.67, 24.65], [-2.84, 3.61, 24.66], [-1.43, 3.62, 22.66], [-2.85, 1.67, 22.64], [-1.45, 1.67, 20.67], [-2.85, 3.61, 20.66], [-4.26, 3.61, 30.55], [-5.68, 1.67, 30.72], [-4.26, 1.67, 28.61], [-5.68, 3.61, 28.66], [-4.26, 3.61, 26.65], [-5.68, 1.67, 26.66], [-4.26, 1.67, 24.65], [-5.68, 3.6, 24.67], [-4.26, 3.6, 22.67], [-5.68, 1.67, 22.65], [-4.29, 1.66, 20.62], [-5.68, 3.61, 20.74]], "largest_force_eV_per_A": 0.012}, "run_times": ["structure search with the learned potential PET-MAD and D3 (72 atoms): 88 s on 16 vCPUs (AMD EPYC).", "r²SCAN+rVV10 relaxation of a slab in our DFT code, 2 runs (48 to 72 atoms): 22 to 113 s each on 16 vCPUs (AMD EPYC).", "r²SCAN+rVV10 single point of a slab in our DFT code, 3 runs (24 to 72 atoms): 30 to 160 s each on 16 vCPUs (AMD EPYC).", "r²SCAN+rVV10 relaxation of a slab in our DFT code (24 atoms): 153 s on 16 vCPUs (AMD EPYC)."]}